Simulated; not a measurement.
{"formula": "ErAu", "space_group": "Pm-3m", "property": "relaxed structure and ground state", "method": {"name": "optB88-vdW", "program": "VASP 6.6.1", "in_general": "The crystal is relaxed with density functional theory in VASP, a plane-wave PAW code, using optB88-vdW, a nonlocal van der Waals functional, with spin. DFT starts from a learned potential's guess (PET-MAD or PET-OMat) where that lies near the starting structure, and from the starting structure too where the guess goes far. A few collinear magnetic orders are tried wherever a moment survives, and the relaxation keeps the starting symmetry unless such an order lowers it. All this is at 0 K, for perfectly ordered crystals, without zero-point energy, spin–orbit coupling or a Hubbard U. VASP gives the energies, forces and stresses, and our own optimiser moves the atoms and the cell, with the stress corrected for the finite cutoff.", "caveats": ["Holding 4f in the core can leave false steps in formation energy against La and Lu, which keep it in the valence. We haven't measured them in optB88-vdW. A frozen 4f shell overstates the lanthanides' contraction. In our r²SCAN tests against measured cells, insulators' volumes were typically 2% too large with Pr or Nd and 1 to 2% too small with Dy to Tm, against 0.5% too large with Y, La or Lu.", "Our PAW files hold the 4f electrons of Er in the core, as those of a trivalent ion, so its 4f moments and levels are left out unless a method treats that shell by name."]}, "notes": ["Er is calculated as trivalent, with its 4f electrons held in the core, so their moment and levels are left out.", "Holding 4f in the core can leave false steps in formation energy against La and Lu, which keep it in the valence. We haven't measured them in optB88-vdW. A frozen 4f shell overstates the lanthanides' contraction. In our r²SCAN tests against measured cells, insulators' volumes were typically 2% too large with Pr or Nd and 1 to 2% too small with Dy to Tm, against 0.5% too large with Y, La or Lu."], "values": {"volume_Å3_per_atom": 22.4, "density_g_per_cm3": 13.5, "formation_energy_eV_per_atom": -0.957, "band_gap_eV": 0.0, "magnetic_order_without_4f_moments": "none"}, "structure": {"cell": {"a": 3.552}, "sites": [["Er", "1a", 0, 0, 0], ["Au", "1b", 0.5, 0.5, 0.5]], "relaxed_in": "optB88-vdW", "starting_structure": "a measured one from the Crystallography Open Database", "before_relaxation": {"space_group": "Pm-3m", "cell": {"a": 3.535}, "sites": [["Er", "1a", 0, 0, 0], ["Au", "1b", 0.5, 0.5, 0.5]]}}, "measured": ["Measured at an unlisted temperature: a = 3.535 Å (McMasters et al., Journal of the Less Common Metals, 1971; COD 1510124). The relaxed volume is 1.4% larger."], "notes_on_the_results": {"notes": ["Relaxed ErAu: space group Pm-3m, 2 atoms in the primitive cell, 22.40 Å³ per atom, 13.50 g/cm³", "Neighbours: Er has 8 Au at 3.08 Å and 6 Er at 3.55 Å. Au has 8 Er at 3.08 Å and 6 Au at 3.55 Å.", "Formation energy: −0.957 eV per atom, from hcp Er (space group P6_3/mmc) and fcc Au (space group Fm-3m).", "Magnetism: no moments. No lower state came from starting with parallel or opposed spins. Er's 4f moment is left out, since its 4f electrons are held in the core.", "Band gap (optB88-vdW): none, so it is a metal. The density of states at the Fermi level, averaged over about 0.1 eV, is 0.48 per eV per atom."]}, "run_times": {"this_calculation": ["VASP, optB88-vdW single point, 6 runs (light settings): from 11 s (2 atoms, 5×5×5 k-mesh, spin-polarised) to 46 s (4 atoms, 432 k-points, spin-polarised) on 16 vCPUs, summing to 2.6 min.", "The learned potential PET-OMat, finite-difference Hessian to precondition DFT's relaxation, 2 runs (2 atoms): 8 to 10 s each on 4 vCPUs (Intel Xeon).", "VASP, optB88-vdW relaxation, 2 runs (2 atoms, 3 steps): 31 s (11×11×11 k-mesh) and 53 s (2,916 k-points) on 16 vCPUs (AMD EPYC).", "VASP, optB88-vdW single point with band energies (2 atoms, 11×11×11 k-mesh, bands at 118 k-points): 27 s on 16 vCPUs (AMD EPYC).", "Together these used 73 vCPU-minutes."]}}